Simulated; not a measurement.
{"formula": "Bi2CuO4", "space_group": "P4/ncc", "property": "altermagnetism and spin splitting", "method": {"name": "r²SCAN", "program": "dft", "known_error": "Its classing of a given order agreed with a second analysis for all 137 antiferromagnets in our tests, so it is as sure as the calculated order and structure."}, "notes": ["The values leave out spin–orbit coupling.", "The remaining notes are on the crystal's structure and ground state.", "r²SCAN can choose the wrong magnetic order, or give one to a crystal that really has none."], "caution": "Some of these results are doubtful; see the notes after them.", "structure": {"origin_choice": 2, "cell": {"a": 8.497, "c": 5.849}, "sites": [["Bi", "8f", 0.0815, 0.9185, 0.25], ["Cu", "4c", 0.25, 0.25, 0.0772], ["O", "16g", 0.0488, 0.1439, 0.0895]], "relaxed_in": "r²SCAN", "starting_structure": "a measured one from the Crystallography Open Database"}, "values": {"is_altermagnet": false, "largest_spin_moment_within_a_sphere_μB": 0.62, "best_other_order_less_best_altermagnet_meV_per_magnetic_atom": -0.3}, "measured": ["Measured: ordered moment 0.63 μB (for Cu, very low temperature).", "Measured: ordered moment 0.85 μB (for Cu, by neutron diffraction)."], "ground_state": {"method": "r²SCAN", "program": "dft", "energy_above_hull_meV_per_atom": 0, "magnetic_order": "antiferromagnetic"}, "notes_on_the_results": {"notes": ["In the calculated order, spins are parallel out to 5.85 Å, and opposed in all of the Cu–Cu pairs at 6.08 Å and in all at 6.34 Å. The real crystal's pattern can be another.", "It isn't an altermagnet, since an inversion takes one spin's atoms to the other's, which makes the two spins' bands the same at every k-point. Of the orders that were searched, the best altermagnet lies within 0.5 meV per Cu of it, which is too close to rank. That compares the best order of each sort on the structure and k-points of the search's rougher runs, and so leaves out what each gains by relaxing.", "The remaining notes are on the crystal's structure and ground state.", "Without a U, the gap in r²SCAN of a compound with moments on an open d shell can be several times too narrow."]}}